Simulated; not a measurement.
{"fragment": "MoCl5", "formula": "MoCl5", "covered_by": "Cl*, 6 in the cell, or 4.8 a nm²", "face": "tetragonal MoSi₂(112)", "about": "Part of a network of reactions for the thermal atomic layer deposition of MoSi2 on itself. The slab was cut from the crystal at rev-vdW-DF2's lattice (a = 3.215, c = 7.867 Å), and is 8.3 Å thick, with its lowest 57% of atoms held and Si outermost. In rev-vdW-DF2 it had the lowest surface energy of 19 endings of 9 low-index faces that aren't polar, each in its smallest cell, at chemical potentials midway between those of the film's equilibria with its two neighbouring solids. In rev-vdW-DF2's tests of this slab with Cl, CO and an adatom, a finer k-mesh than the energies' moved an energy of adsorption by up to 0.02 eV (1.8%), a wider cell (where the site was the same) by 0.03 eV (2.3%), and more held layers by 0.09 eV (7.4%), where the percentages are of those energies' mean size. Its outer atoms shift off their symmetric places, in patterns that lie within 0.02 eV a cell of one another. The film is taken to be this form of the crystal, though it may grow in another, or be amorphous.", "method": "Plane-wave PAW DFT in our DFT code. rev-vdW-DF2 made the structures and vibrations, from starts that learned potentials proposed, and r²SCAN+rVV10, optB88-vdW and RPBE are single points on those structures. optB88-vdW is close kin to rev-vdW-DF2, so their agreement shows little. RPBE has no dispersion, so it binds large fragments too weakly, to the slab and to each other. A star marks what is adsorbed. Energies are electronic, with no zero-point energy unless they say so. PET-MAD ran with D3 dispersion. The slab is Mo24Si60, with its lowest 48 atoms held, in a cell of 1.24 nm² by 30 Å, with a dipole correction. Its k-mesh is 2×2 shifted for structures and 3×3 for energies, which are extrapolated from a Gaussian smearing of 0.2 eV. Each energy had a search for lower electronic states. rev-vdW-DF2's also tested for a magnet, and the other methods have spin only where it found one. In a bond or a structure the slab's atoms are marked (s) and the layer's (l), and z is from the slab's highest atom under the layer alone. Atoms count as bonded within 1.22 times the sum of their covalent radii plus 0.1 Å, and hollows of different stacking aren't told apart. Wavenumbers are with the slab held still, so by the reduced mass the stretch of a bond to one of its atoms is too low, by up to about half where that atom is much the lighter. The layer is held still too, so the stretch of a heavy atom's bond to one of its light atoms can be several times too low. The layer's copies are spectators, and whatever the equation names is added to them. Every structure has that same count, which stay whole on the slab but are arranged anew, and its energy is taken against the layer alone, as its own search arranged it, which needn't be the lowest way. What is added can squeeze the spectators into the rest of a small cell, which can cost more than on a wide face at this coverage. Only a metal atom that is added, bare or in a complex, may bond to spectators, and not if one of its ligands is their like. Any other bond to one counts as another species, and so as another step. Whether such a layer would form, or last at a process's temperature, isn't tested here.", "the_layer_alone_in_rev-vdW-DF2": {"copies_by_their_bonds": {"Cl to 1 Si": 6}}, "known_errors": ["Against 9 binding energies of H, O and small molecules on Ru, Rh and Ir, derived from measurements, the mean absolute error was 0.33 eV (29% of the mean size) in rev-vdW-DF2, 0.49 (43%) in r²SCAN+rVV10, 0.33 (29%) in optB88-vdW and 0.29 (25%) in RPBE. In rev-vdW-DF2, all of them were too strong. RPBE's error is mostly that of NH₃ and two alkanes, which it binds too weakly or not at all. In rev-vdW-DF2, 7 differences between them of over 0.2 eV (0.61 on average) were 25% off, and 100% had the right sign. So rev-vdW-DF2 missed our pass mark (0.2 eV and 25%, with differences under 50% off and 85% right in sign). Trends between faces are barely tested. No measured case had a halogen, a precursor or a large ligand, or was on Mo or a compound.", "In all 26 whole reactions that were checked against tabulated enthalpies (of metal halides, carbonyls and RuO₄), all four methods put the way from the gaseous precursor to the film too far uphill, by a mean 1.6 to 1.9 eV a molecule (47% to 57% of the mean size). Their spread doesn't show this error, and how it's shared among the steps is unknown.", "That check is of clean faces. Among spectators only two values were checked, water's binding among O on Ru and CO's barrier to burning among O on Rh (with 0.44 of a layer, against the measured 0.5), and the mean absolute error was 0.18 eV (20% of the mean size) in rev-vdW-DF2, 0.33 (37%) in r²SCAN+rVV10, 0.18 (21%) in optB88-vdW and 0.27 (30%) in RPBE. These are too few for a pass.", "A lower arrangement may exist. A fragment that is no step's reactant has seldom had such a start.", "Of 161 random states and tops on covered faces, a search twice as long from another seed found one lower by over 0.1 eV for 29 (18%), by 1.12 eV at most, and only a higher one for 25. It found one for 1 of the 2 that had none.", "In 14 random cases with no spin in the narrower cells, VASP's r²SCAN+rVV10 gave the saddles' heights over their two ends within 0.008 eV of this program's on average (1.0% of their mean size), and 0.04 eV at worst."], "search": "The learned potential PET-MAD relaxed 56 starts, and then 32 changes to the lowest. The starts brought the free molecule down onto the layer or into a hole in it, or took its poses from the clean face, so a lower form may lie behind a barrier. Some were set aside, as it bonded to a spectator (6 starts); it broke up (6 starts). Another learned potential relaxed the lowest again. DFT relaxed 5 of the proposed structures.", "reaction": "MoCl5(g) → MoCl5*", "its_energy_eV": {"covered": {"rev-vdW-DF2": -1.31, "r²SCAN+rVV10": -1.6, "optB88-vdW": -1.34, "RPBE": 1.62, "range": "3.22 eV, 219% of their mean size (0.29 eV without RPBE)", "signs": "differ, but only by RPBE's"}, "clean": {"rev-vdW-DF2": -3.49, "r²SCAN+rVV10": -3.75, "optB88-vdW": -3.44, "RPBE": -1.91}}, "rise_from_the_clean_face_eV": {"rev-vdW-DF2": 2.18, "r²SCAN+rVV10": 2.15, "optB88-vdW": 2.11, "RPBE": 3.53, "range": "1.42 eV, 57% of their mean size (0.07 eV without RPBE)", "signs": "agree"}, "entrance": "PET-MAD pressed the molecule through the layer onto the slab and lifted it off in several ways, and DFT relaxed only the highest point of the lowest one or two, with the height of its centre held and springs that keep its bonds from stretching far, which can raise it. A point whose layer then moved by over 0.8 Å is passed over, so the easiest way in may be lower. It lay 2.3 Å from the slab, and at -0.26 eV against the free molecule in rev-vdW-DF2. So no clear barrier over the gas was seen, but the potential may hide one further in. The layer moved by up to 0.3 Å in that relaxation, so a point further in may lie higher.", "in_rev-vdW-DF2": {"bonded": "Mo to 1 Mo and 2 Si; Cl to 1 Si; Cl to 1 Mo and 1 Si (×2)", "bonded_on_the_clean_face": "Mo to 2 Mo and 2 Si; Cl to 1 Si (×4)", "bonds_to_the_slab_Å": {"Mo1–Si(s)": [2.42, 2.5], "Mo1–Mo(s)": [3.26], "Cl2–Si(s)": [2.23], "Cl3–Si(s)": [2.62], "Cl3–Mo(s)": [2.65], "Cl6–Mo(s)": [2.55], "Cl6–Si(s)": [2.68]}, "own_bonds_Å": {"Mo1–Cl2": 2.51, "Mo1–Cl3": 2.46, "Mo1–Cl4": 2.36, "Mo1–Cl5": 2.34, "Mo1–Cl6": 2.49}, "bader_charge_e": -1.31, "bader_charges_e": {"Mo1": 1.25, "Cl2": -0.58, "Cl3": -0.49, "Cl4": -0.49, "Cl5": -0.48, "Cl6": -0.52}, "work_function_eV": {"the_layer_alone": 5.84, "with_it": 6.04}, "moment_of_the_cell_μB": 0.73, "to_the_nearest_spectators_Å": ["Cl3–Cl(l) 3.04", "Cl5–Cl(l) 3.32", "Cl6–Cl(l) 3.37"], "structure_Å": "Mo1 0.00 0.00 1.50; Cl2 -0.80 2.28 2.17; Cl3 0.65 -2.36 1.25; Cl4 -0.32 -0.65 3.74; Cl5 2.12 0.84 2.03; Cl6 -2.43 -0.46 1.21; Mo(s) -1.83 0.13 -1.20; Si(s) 0.69 -0.65 -0.73; Si(s) -0.20 2.02 0.04; Mo(s) 1.38 -3.11 -1.18; Si(s) -2.73 -2.38 -0.63; Cl(l) -0.06 -5.20 2.09; Cl(l) 3.90 -1.96 2.11; Cl(l) -5.49 -1.85 0.95"}, "doubts": ["Some of these results are doubtful; see the notes after them."], "notes_on_the_results": {"doubts": ["MoCl5*, with the layer, moves an atom of the slab by about 0.99 Å, so it doesn't simply lie on the face as that was cut.", "On PET-MAD 7 of 56 starts of MoCl5* broke up, so it may split where it reaches the slab, as most of those starts put it in a ready hole in the layer. Its state is only the lowest that stayed whole.", "In rev-vdW-DF2 2 of 5 starts of MoCl5* on the clean face didn't stay as they were. The lowest of those became MoCl* + 4 Cl*, 2.13 eV below the given state, which may be short-lived."]}, "run_times": ["a search for a fragment's layers with the learned potential PET-MAD (102 atoms): 1,778 s on 16 vCPUs (AMD EPYC).", "anneals by molecular dynamics, and relaxations with a learned potential, and not DFT (90 atoms): 94 s on one shared H100.", "relaxations with a learned potential, and not DFT, 2 runs (90 to 96 atoms): 1 s each on one shared H100.", "rev-vdW-DF2 relaxation of a slab in our DFT code, 10 runs (90 to 96 atoms): 42 to 402 s each on 16 vCPUs (AMD EPYC, Intel Xeon).", "rev-vdW-DF2 single point on a slab in our DFT code, with a search for lower electronic states, 6 runs (90 to 96 atoms): 58 to 681 s each on 16 vCPUs (AMD EPYC, Intel Xeon).", "a search for a fragment's poses with the learned potential PET-MAD (90 atoms): 1,091 s on 16 vCPUs (AMD EPYC).", "a search for a fragment's poses among spectators with the learned potential PET-MAD (96 atoms): 974 s on 16 vCPUs (Intel Xeon).", "r²SCAN+rVV10 single point on a slab in our DFT code, with a search for lower electronic states, 4 runs (90 to 96 atoms): 88 to 2,023 s each on 16 vCPUs (AMD EPYC, Intel Xeon).", "optB88-vdW single point on a slab in our DFT code, with a search for lower electronic states, 4 runs (90 to 96 atoms): 33 to 269 s each on 16 vCPUs (AMD EPYC, Intel Xeon).", "RPBE single point on a slab in our DFT code, with a search for lower electronic states, 4 runs (90 to 96 atoms): 20 to 569 s each on 16 vCPUs (AMD EPYC, Intel Xeon).", "rev-vdW-DF2 force constants of an adsorbate by finite differences in our DFT code (96 atoms): 799 s on 16 vCPUs (AMD EPYC).", "rev-vdW-DF2 relaxation with a molecule's height held in our DFT code, with the learned potential PET-MAD choosing the steps (96 atoms): 1,040 s on 16 vCPUs (Intel Xeon)."]}